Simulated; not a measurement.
{"formula": "YRhTe", "space_group": "F-43m", "property": "Bader charges", "method": {"name": "r²SCAN, with Bader's analysis of the density", "program": "our DFT code", "known_error": "In our tests on over 100 crystals, our DFT code's and VASP's mean charges of an element differed by 0.01 e in the median, and by about 0.3 e at most, in perchlorates, where our DFT code's match a calculation with all the electrons."}, "notes": ["A Bader charge is not an oxidation state: in a salt it's usually smaller, and in an alloy it also counts how the atoms share the space.", "Our own script averages the atoms' charges, and gives any maximum of the density on a bond between two like atoms of a non-metal or metalloid to those atoms.", "The values leave out spin–orbit coupling."], "caution": "The crystal's structure or ground state is in some doubt; see the notes after the results.", "structure": {"cell": {"a": 6.501}, "sites": [["Y", "4a", 0, 0, 0], ["Rh", "4c", 0.25, 0.25, 0.25], ["Te", "4b", 0.5, 0.5, 0.5]], "relaxed_in": "r²SCAN", "starting_structure": "a calculated one from the Alexandria database"}, "values": {"mean_charges_e": {"Y": 1.67, "Rh": -1.01, "Te": -0.66}, "mean_basin_volumes_Å3": {"Y": 15.6, "Rh": 22.3, "Te": 30.9}}, "ground_state": {"method": "r²SCAN", "program": "our DFT code", "energy_above_hull_meV_per_atom": 0, "magnetic_order": "none"}, "notes_on_the_results": {"notes": ["The remaining notes are on the crystal's structure and ground state.", "Without spin–orbit coupling, a narrow gap in r²SCAN of a compound of Sb, Te, Hg or Tl can be too wide as well as too narrow."]}, "run_times": {"this_property": ["Our DFT code, r²SCAN single point with Bader charges (3 atoms, 8×8×8 k-mesh): 4 s on 4 vCPUs (AMD EPYC)."]}}